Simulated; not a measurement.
{"material": "amorphous Hf₅₉Si₄₁ oxynitride with 33% N", "nominal_atomic_percent": {"Hf": 21.72, "N": 20.85, "O": 42.34, "Si": 15.09}, "how_its_cells_were_made": "The learned potential PET-MAD-S 1.6 cooled 6 melts of about 100 atoms (starting temperature 4200 to 4500 K) at 92 to 98 K/ps, with its pressure corrected to DFT's, to 45% of their starting temperature, and then to 300 K in a few ps. VASP, in r²SCAN+rVV10 without spin, then relaxed each glass's atoms and volume at 0 K. Springs kept the hot anions from pairing. So fast a quench leaves more disorder than a real glass has, and the composition may really crystallise or unmix.", "cell": "Number 4 of 6. One cell's values scatter about the glass's.", "atoms_in_the_cell": {"Hf": 22, "N": 22, "O": 43, "Si": 16}, "structure": {"method": "A learned potential's quench, last relaxed in r²SCAN+rVV10 by our DFT code.", "cubic_cell_side_angstrom": 10.929, "positions_angstrom": {"Hf": [[1.41, 8.38, 7.99], [9.33, 5.94, 6.81], [3.32, 6.69, 10.03], [1.11, 1.47, 3.11], [8.81, 3.15, 0.2], [6.27, 9.01, 9.6], [7.62, 7.57, 4.22], [2.28, 6.87, 2.33], [4.03, 3.76, 7.93], [0.58, 10.89, 5.86], [8.58, 6.47, 1.36], [4.99, 8.62, 1.73], [4.82, 7.92, 6.5], [7.79, 10.41, 7.34], [0.49, 5.39, 10.61], [9.57, 3.12, 5.4], [6.55, 5.71, 9.23], [5.69, 10.29, 4.43], [9.17, 0.31, 4.06], [0.22, 7.88, 4.42], [5.28, 5.29, 3.39], [2.83, 3.8, 1.77]], "N": [[8.37, 6.22, 8.5], [8.08, 3.82, 6.86], [10.7, 1.65, 4.76], [5.67, 1.4, 3.53], [0.3, 6.4, 2.77], [7.59, 10.81, 2.72], [4.04, 10.19, 2.77], [8.25, 9.03, 8.89], [9.77, 4.68, 1.29], [10.16, 1.63, 10.82], [2.86, 1.78, 2.01], [5.83, 10.52, 8.39], [2.81, 4.21, 6.21], [4.42, 6.37, 5.26], [6.13, 0.92, 6.09], [8.73, 8.16, 2.52], [3.72, 1.64, 7.84], [1.99, 0.21, 4.42], [5.96, 3.8, 4.91], [6.11, 8.54, 3.39], [4.05, 9.47, 5.4], [2.33, 5.67, 0.65]], "O": [[1.76, 10.58, 7.55], [1.48, 1.41, 9.49], [9.7, 4.52, 4.08], [1.37, 9.33, 9.73], [5.71, 4.91, 7.41], [6.85, 9.03, 5.87], [10.49, 3.79, 9.61], [5.94, 2.49, 8.15], [2.03, 3.89, 8.55], [0.84, 8.87, 6.11], [5.9, 7.44, 8.35], [5.44, 0.79, 1.03], [3.3, 7.72, 7.91], [4.78, 4.09, 1.95], [1.53, 6.46, 5.35], [9.8, 7.06, 10.58], [7.09, 6.27, 0.11], [7.56, 2.31, 1.43], [8.04, 2.03, 4.63], [1.16, 2.03, 7.01], [1.42, 6.6, 9.28], [10.85, 4.35, 6.7], [4.36, 6.84, 2.27], [4.42, 5.1, 9.52], [2.96, 5.1, 3.53], [6.79, 9.14, 0.72], [4.72, 8.02, 10.61], [7.61, 3.68, 9.57], [3.33, 10.66, 0.23], [10.54, 9.79, 4.07], [9.47, 7.33, 5.34], [2.45, 8.35, 0.92], [9.33, 10.7, 6.1], [7.42, 6.05, 5.76], [10.4, 7.53, 7.94], [9.18, 10.09, 0.65], [1.41, 3.44, 0.22], [8.32, 1.36, 8.17], [0.86, 10.57, 1.07], [0.92, 3.59, 2.86], [10.18, 0.97, 2.35], [7.21, 5.95, 2.97], [2.1, 8.51, 3.6]], "Si": [[2.15, 1.14, 8.05], [1.41, 3.72, 7.05], [8.07, 9.5, 1.71], [6.35, 2.14, 4.85], [6.58, 1.21, 2.14], [5.29, 0.99, 7.6], [2.99, 9.81, 4.11], [10.29, 0.28, 0.87], [3.9, 0.54, 1.58], [10.69, 4.79, 2.79], [1.99, 9.74, 0.21], [2.89, 5.58, 5.2], [9.18, 7.6, 9.09], [0.52, 2.52, 10.16], [6.71, 4.63, 6.15], [7.59, 2.78, 8.17]]}}, "density": {"method": "The volume that VASP's r²SCAN+rVV10 gave after the learned potential's quench.", "known_error": "It was 4% from the measured density (root mean square) in 45 oxide glasses and dense films.", "g_per_cm3": 6.83}, "thermal_conductivity": {"method": "Calculated by the harmonic theory of Allen and Feldman, in r²SCAN+rVV10 without spin, by our plane-wave PAW DFT code. That relaxed the cell's atoms again at its volume, to 0.003 eV/Å, and found its force constants by perturbation theory, at 500 eV and Γ. They were interpolated to 4×4×4 wavevectors, with the long-ranged forces of the Born charges. A mode's diffusivity sums its couplings to the others by the heat flux, and we gave that sum's delta function a Gaussian's standard deviation of 1.3 meV, which is four spacings of the lower half of the modes. The modes have Bose–Einstein statistics, and the structure is frozen at every temperature. Anharmonicity, the long free paths of sound waves, any electrons' heat and a film's interfaces are left out.", "known_error": "It usually reads low, and it failed its check on films. For about 55 bulk oxide glasses at room temperature, it gave a median 0.8 of the measured value, and 0.65 to 1.1 for eight in ten. About a quarter of those were measured as diffusivities, which we multiplied by our own heat capacities. For 19 oxide and nitride films the median was 0.8 too, but that range was 0.5 to 1.6, and it predicted the changes between one laboratory's films no better than assuming none. In–Zn and In–Ga–Zn oxides read 0.45 to 0.75, and no oxide of Hf or Zr could be checked. Other temperatures are nearly unchecked, and the cold values can be much lower still, as Si₃N₄'s was at 100 K.", "at_300_k_w_per_m_k": 0.667, "along_x_y_and_z_at_300_k_w_per_m_k": [0.706, 0.669, 0.624], "by_temperature_w_per_m_k": {"100 K": 0.333, "150 K": 0.452, "200 K": 0.544, "250 K": 0.613, "300 K": 0.667, "400 K": 0.739, "500 K": 0.783, "600 K": 0.81}}, "dielectric_response": {"method": "Perturbation theory in r²SCAN+rVV10 by our DFT code, on a shifted 2×2×2 mesh, with the ions' part from the harmonic modes at Γ. One soft mode can dominate that part in a cell.", "known_error": "These weren't themselves checked against measurements. In 356 oxide cells both constants were a median 2% above those of a method in VASP, whose static constant erred by about 25% against measured oxides. That one was 1.6 to 1.8 times too high for five of nine films with much La or Zr, and only 0.4 to 0.6 of the four highest measured constants, those of Nb₂O₅, SrTa₂O₆, LaLuO₃ and a bismuth borate.", "electronic_dielectric_constant": 4.21, "static_dielectric_constant": 14.2, "mean_born_charges_e": {"Hf": 4.67, "N": -2.7, "O": -2.3, "Si": 3.45}}, "run_times": ["r²SCAN+rVV10 relaxation, perturbation theory with a field and Allen–Feldman sums in our DFT code (103 atoms): 714 s on 16 vCPUs (AMD EPYC)."]}